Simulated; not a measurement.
{"formula": "CaYCuGa", "space_group": "F-43m", "property": "plasma frequency and Fermi velocity", "method": {"name": "r²SCAN", "program": "The DFT code and BoltzTraP2 26.3.1", "known_error": "In our tests on 28 metals, its plasma frequencies missed the measured ones by 13% in the median and were mostly too high, most of all in the magnets Fe and FeSn, at 1.7 and 2.6 times the measured."}, "notes": ["BoltzTraP2 interpolated the bands from 84 irreducible k-points. The sums over the Fermi surface are at 300 K, without spin–orbit coupling. The plasma frequency is Drude's, unscreened. All electrons are taken to have one mean free path λ, which isn't calculated. Correlations that make electrons heavier are left out."], "values": {"plasma_frequency_eV": 4.78, "rms_fermi_velocity_1e5_m_per_s": 5.76, "resistivity_times_mean_free_path_1e-16_ohm_m2": 13.3}, "structure": {"cell": {"a": 7.092}, "sites": [["Ca", "4a", 0, 0, 0], ["Y", "4b", 0.5, 0.5, 0.5], ["Cu", "4c", 0.25, 0.25, 0.25], ["Ga", "4d", 0.75, 0.75, 0.75]], "relaxed_in": "r²SCAN", "starting_structure": "a calculated one from the Alexandria database"}, "ground_state": {"method": "r²SCAN", "program": "dft", "energy_above_hull_meV_per_atom": 90, "magnetic_order": "none"}, "notes_on_the_results": {"notes": ["On their own k-mesh, these sums have 0.59 states per eV and atom at the Fermi level."]}, "run_times": {"this_property": ["r²SCAN single point with band energies, 3 runs (4 atoms, 8×8×8 k-mesh): from 10 s (bands at 35 k-points) to 17 s (bands at 320 k-points) on 4 vCPUs (AMD EPYC), summing to 39 s.", "BoltzTraP2, band interpolation and Boltzmann transport, 2 runs (4 atoms, 3 bands): 7 s (35 irreducible k-points) and 9 s (84 irreducible k-points) on 4 vCPUs (AMD EPYC).", "Together these used 3.7 vCPU-minutes."]}}